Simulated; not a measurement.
{"formula": "ZrO2", "space_group": "P2_1/c", "property": "point defect", "of": {"defect": "Nb on Zr's site"}, "method": {"name": "HSE06 supercell at one k-point, with the atoms held where r²SCAN left them after a search in PBEsol, and corrected for its size", "program": "VASP 6.6.1, with our DFT code for the band gap and the permittivities, and pydefect 0.10.1 for the correction"}, "notes": ["Charges from +1 to −1 were calculated, in a supercell of 72 atoms whose images lie 9.6 Å apart. There, at one mean-value k-point, away from Γ, VASP relaxed eleven defect structures with PBEsol, and then, with r²SCAN, the best at each charge that the defect held. A relaxation stops, often at its first step in the second functional, once it is predicted to gain under 4 meV more in the first or 8 meV in the second, and that gain is counted. One that runs out of steps may have up to 50 meV left. The size correction (after Kumagai and Oba) uses a static permittivity of 17 to 23 by axis.", "Where Nb has a partly filled d or f shell, its levels are less sure, since its structures and spins come from semilocal functionals, and a hybrid too can misplace such a shell.", "Each charge's spin was chosen at a k-point that splits degenerate levels, and in PBEsol unless another came close there, so a higher one may be the true one. Only the nearest neighbours are listed, so longer bonds may be left out.", "The remaining notes are on the crystal's structure and ground state.", "The gap in r²SCAN is typically 20 to 30% too narrow, by our tests."], "caution": "Some of these results are doubtful; see the notes after them.", "values": {"host_band_gap_eV": 5.21, "stable_charges": [1, 0, -1], "transition_levels": [{"charges": "+1/0", "above_valence_band_eV": 3.62, "below_conduction_band_eV": 1.59}, {"charges": "0/-1", "above_valence_band_eV": 4.3, "below_conduction_band_eV": 0.9}]}, "structure": {"cell": {"a": 5.154, "b": 5.226, "c": 5.331, "beta": 99.41}, "sites": [["Zr", "4e", 0.2239, 0.0421, 0.2903], ["O", "4e", 0.0503, 0.7573, 0.0222], ["O", "4e", 0.4311, 0.1671, 0.6554]], "relaxed_in": "r²SCAN", "starting_structure": "a calculated one from the Open Quantum Materials Database"}, "ground_state": {"method": "r²SCAN", "program": "our DFT code", "energy_above_hull_meV_per_atom": 0, "magnetic_order": "none"}, "notes_on_the_results": {"notes": ["VASP then ran HSE06 on three of the defect's structures and on the perfect cell, with the atoms held. Those are the states that were stable in r²SCAN or might become so, with any other spin that lay lowest in PBEsol but that neither of the two could hold, and the hybrid hasn't tested any other charge. The valence-band top is the perfect cell's highest level, moved by r²SCAN's step from its k-point to the true top, and the gap of 5.2 eV is HSE06's by our DFT code.", "As the Fermi level rises through the gap, the defect's charge goes from +1 to 0, then −1. (+1/0) lies 3.62 eV above the valence-band top and 1.59 eV below the conduction-band bottom. (0/−1) lies 4.30 eV above the valence-band top and 0.90 eV below the conduction-band bottom.", "Counting from the valence-band top, the study from r²SCAN's energies, in the same gap, has (+1/0) at 3.78 eV; (0/−1) at 4.29 eV.", "At a charge of +1, it has 7 O at 1.95 to 2.26 Å, where Zr had 7 O at 2.05 to 2.27 Å. At a charge of 0, with one unpaired electron and 92% of the atoms' spin on one Nb, it has 7 O at 2.03 to 2.26 Å, where Zr had 7 O at 2.05 to 2.27 Å. At a charge of −1, with two unpaired electrons and 89% of the atoms' spin on one Nb, it has 7 O at 2.12 to 2.29 Å, where Zr had 7 O at 2.05 to 2.27 Å.", "HSE06 often makes so wide a gap too narrow, by a few tenths of an eV or, in the widest, by over 2 eV, so levels may lie further from one edge or both than is given, and one just inside the true gap may be missed.", "The remaining notes are on the crystal's structure and ground state.", "The crystal's relaxation moved far from the starting structure."], "on_the_method": {"known_error": "Twenty donors' levels were 0.13 eV from measured ones on average, but the eight deeper than 0.1 eV were 0.3 off and the worst 1.2."}}, "run_times": {"this_property": ["Our DFT code, r²SCAN single point (12 atoms, 72 k-points): 22 s on 4 vCPUs (Intel Xeon).", "Our DFT code, HSE06 single point with band energies (12 atoms, 40 k-points, bands at 3 k-points): 31 s on 16 vCPUs (AMD EPYC).", "Our DFT code, r²SCAN single point with band energies (12 atoms, 126 k-points, bands at 4 k-points): 12 s on 4 vCPUs (Intel Xeon).", "Our DFT code, r²SCAN DFPT Γ-point phonons, permittivity and Born charges with their ground state (12 atoms, 72 k-points, further k-points of its own for the field's response): 23 s on 16 vCPUs (AMD EPYC).", "pydefect, finite-size charge corrections, 13 runs: 2 to 3 s each on 4 vCPUs, summing to 33 s.", "Its runs, timed or not, include those on the perfect crystal, and the semilocal search for the defect's structures."]}}